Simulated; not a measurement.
{"formula": "FeSn", "space_group": "C2/m", "property": "Bader charges", "method": {"name": "r²SCAN, with Bader's analysis of the density", "program": "our DFT code", "known_error": "In our tests on over 100 crystals, our DFT code's and VASP's mean charges of an element differed by 0.01 e in the median, and by about 0.3 e at most, in perchlorates, where our DFT code's match a calculation with all the electrons."}, "notes": ["Sites are numbered by element in the order of the structure's list, and are given only where an element's atoms differ by 0.05 e or more.", "A Bader charge is not an oxidation state: in a salt it's usually smaller, and in an alloy it also counts how the atoms share the space.", "Our own script averages the atoms' charges, and gives any maximum of the density on a bond between two like atoms of a non-metal or metalloid to those atoms.", "Electrons between the atoms, as in an electride, count as an atom's unless the density has a maximum there.", "The values leave out spin–orbit coupling.", "The remaining notes are on the crystal's structure and ground state.", "r²SCAN puts the magnetic metals Cr, Fe and Co too low in energy beside many of their compounds, so one that has been made can seem unstable, most of all where that element is among its competing phases. r²SCAN puts grey tin, the reference for Sn, about 0.1 eV per atom too far below white tin, the metal (against the real difference in Mehl et al., arXiv:2010.07168). So a metal's formation energy can be about 0.1 eV too high for each Sn atom, as our fit to measured intermetallics also finds, with a wide scatter. That changes its energy above the hull only where elemental Sn is a competing phase.", "r²SCAN can give a metal moments that are too large, or that the real one lacks, and can choose the wrong order."], "caution": "The crystal's structure or ground state is in some doubt; see the notes after the results.", "structure": {"cell": {"a": 12.689, "b": 4.39, "c": 5.307, "beta": 104.91}, "sites": [["Fe", "2a", 0, 0, 0], ["Fe", "2c", 0, 0, 0.5], ["Fe", "4i", 0.2024, 0, 0.3752], ["Sn", "4i", 0.186, 0, 0.8535], ["Sn", "4i", 0.4294, 0, 0.7029]], "relaxed_in": "r²SCAN", "starting_structure": "a guess, made by putting other elements into another crystal's structure, and relaxing or resizing it with learned potentials"}, "values": {"mean_charges_e": {"Fe": 0.04, "Sn": -0.04}, "charges_of_unlike_sites_e": {"Fe1": 0.02, "Fe2": 0.0, "Fe3": 0.07, "Sn1": -0.07, "Sn2": -0.01}, "mean_basin_volumes_Å3": {"Fe": 13.5, "Sn": 22.2}}, "ground_state": {"method": "r²SCAN", "program": "our DFT code", "energy_above_hull_meV_per_atom": 139, "magnetic_order": "ferromagnetic"}, "notes_on_the_results": {"notes": ["The remaining notes are on the crystal's structure and ground state.", "Another structure of this formula, a measured one (COD 1523159) in space group P6/mmm, lies 71 meV per atom below the crystal."]}, "run_times": {"this_property": ["Our DFT code, r²SCAN single point with Bader charges (8 atoms, 768 k-points, spin-polarised): 56 s on 16 vCPUs (AMD EPYC)."]}}